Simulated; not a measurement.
{"subject": "A step of wet etching: the V–O bond of VO(OH)₂–OVO(OH)₂, attacked in water by H₃O⁺ (hydrolysis), with 3 further water molecules", "context": "The cluster is a free molecule that stands for one site of V₂O₅, with no lattice to hold it. A metal starts with at most four neighbours here, fewer than it has in many solids, and so may react far more easily than its film. Its levels include its uptake of water, which is taken to be fast, so they aren't like for like with a nonmetal's. It can take up only the case's own few waters, which it shares with any second metal, so it may still have too few. The etchant is met in acid baths. Clusters and etchants are crossed systematically, so this needn't be a workable etch, and one step's rate isn't a film's etch rate.", "cluster_smiles": "[O]=[V]([OH])([OH])[O:2][V:1](=[O])([OH])[OH]", "etchant_smiles": "[OH3+:3]", "numbered_atoms": "1 is the centre, 2 leaves it, and 3 or an atom like it attacks. Protons on N, O, S and halogens are free to move, so the names are of the starting forms.", "total_charge": 1, "method": {"search": "A learned potential (OrbMol-v2), with a correction for the solvent that we fitted to DFT, searched at random for the complexes, intermediates and saddles, with protons passing directly or by way of the other molecules. It kept only paths on which the named etchant breaks the named bond, though a water may bind the centre too, and which leave the cluster's other bonds whole. So an attack by another of the molecules, on another bond or on a capping group may be faster. It also left out structures with a further bridge to a metal, which can be much lower. Most of that search ran on a quicker network that we taught to copy the potential, which then refined the lowest. A second search tried more of the waters on each metal, and other ways of sharing them and their protons, at the minima and saddles of the likelier paths, and a third did so again at those that then seemed to decide the barrier. DFT converged those that seemed clearly lower, and ωB97M-V chose among them. B3LYP-D4 binds each of a metal's ligands about 10 kJ/mol more weakly than ωB97M-V. That, and its liking for H₃O⁺, were then allowed for in choosing those forms, the paths and the side wells. All structures are closed shells, so no path by way of radicals, or of the solid's own electrons and holes, was searched.", "structures_and_vibrations": "B3LYP-D4 in PySCF, in a C-PCM continuum of water with SMD's radii (but at least 2 Å for metals), then converged the lowest candidates, followed each saddle downhill to both its ends by relaxations in short steps, and gave the vibrations, by differences of its forces. Its basis is def2-SVP on H to F, and def2-TZVP on heavier atoms without the main groups' f functions, with diffuse functions on N, chalcogens and halogens. Every structure, vibration and energy here is from DFT or beyond. ", "energies": "Final energies are single points by PySCF, in the def2-TZVPD basis with density fitting, in SMD's continuum of water at 25 °C, with SMD18's radii for Br and I and at least 2 Å for each metal. Elements past Kr have def2's scalar-relativistic core potentials, and there is no other relativity, no spin–orbit coupling and no counterpoise correction. The second continuum is C-PCM, with 1.2 times the van der Waals radii (1.32 Å for H, and at least 2.4 Å for metals) and no surface tensions. The values in a vacuum are on the same structures. There most ions with two or more negative charges don't bind their last electrons, which only the basis holds in. CCSD(T) is a composite estimate of its basis limit in a vacuum, with ωB97M-V's solvation energy added: Hartree–Fock in quadruple zeta, MP2's correlation extrapolated from triple and quadruple zeta (both by PySCF), and Psi4's DLPNO-CCSD(T) less its local MP2 in triple zeta, with its normal cut-offs, but for a tight one on pairs and looser ones on triples. The bases are jun-cc-pV(n+d)Z for H, B to F and Al to Cl, cc-pwCVnZ for the d block, and aug-cc-pwCVnZ less its highest diffuse shell for the heavier p block, with core potentials from Cu on. The d block's outer cores and the heavier p block's d shells are correlated, and other cores are frozen. On 14 small reactions of ours, the local approximation was 0.014 eV (0.6% of their mean size) from canonical CCSD(T) on average, and at most 0.04 eV (3%), and bound every complex a little too weakly.", "charges_and_bond_orders": "Charges, Wiberg's bond orders (both in intrinsic atomic orbitals) and frontier levels are ωB97M-V's in SMD. Atoms are numbered by their lines in that point's own structure, and angles are in degrees.", "free_energies": "A free energy adds to each method's energy the zero-point and thermal terms of a rigid rotor and harmonic oscillator, with Grimme's free-rotor entropy for soft modes, at 1 mol/L. Each state is the lowest arrangement that was found for it, with no symmetry number or entropy of conformers, so values are for one bond. Changes of conformer and of hydrogen bonds, the moves of protons away from an intermediate's centre or within the reactants' and products' complexes, and a metal's uptake of water are all taken to be fast.", "barriers_and_rates": "The barrier is the largest rise in free energy along the path, from the separate reactants, their complex, or any intermediate that is reached before that rise's top. B3LYP-D4, with estimated thermal terms, judges which minima off the path are so reached. But where such a minimum seemed deep enough to raise the barrier, and its way in lay within about 30 kJ/mol of that top, ωB97M-V at 25 °C settles it for all methods. Every method's barrier is along the path that is lowest by ωB97M-V, which needn't be its own lowest. Rates are Eyring's, with no tunnelling or recrossing. The continuum is that of pure water at 25 °C at every temperature, which is a rough stand-in for a hot or concentrated bath, and its own entropy is counted in the energy. Bringing molecules together costs a gas's entropy here, so a barrier from the separate reactants probably grows too fast with temperature, by roughly 15 kJ/mol in 100 K, and these rates give no reliable activation energy."}, "known_errors": "These calculations missed their check against measurements, in every method. On 31 measured rates of molecules in water, ωB97M-V's barriers are 13 kJ/mol (17%) off on average, which is over a hundredfold in rate. It orders 49 of 53 clearly different pairs of molecules' rates rightly, but its differences are about as far off as the measured ones are large. Against 19 etch rates of Si, Ge and their compounds, each taken as one site's barrier, it's 27 kJ/mol (30%) off, and orders only 16 of 21 clear pairs rightly, so it doesn't predict selectivities. Its 22 activation energies are 30 kJ/mol (51%) too low on average. No molecule tested an oxidation, fluoride's attack on Si, or any bond of Si or Ge but Si–O, and nothing tested HfO₂, ZrO₂, a low-k film or any III–V compound but AlN. For metals, ωB97M-V's barriers are 15 kJ/mol (29%) too low on average for eight exchanges on dissolved Al and Ga. Against nine etch rates of metals' oxides they are 44 (54%) too low, and order only 8 of 14 clear pairs rightly. Water's own path also runs in such a bath, so a barrier above water's doesn't mean that this etchant slows the step. In our own tests, three new searches in place of the one, with an earlier and less thorough way of following them up, moved 102 barriers by 4 kJ/mol (6%) on average, 13 of them by over 10, and by at most 26. Converging and vibrating the structures again in a triple-zeta basis on every atom moved 21 smaller cases' barriers by 1.2 kJ/mol (1.4%) on average, and by at most 4. The forces leave out the grid's response. Adding it, on a finer grid, moved 34 structures' free energies by 0.3 kJ/mol on average (0.4% of a typical barrier), and by at most 3.", "separate_reactants": {"about": "The zero of every level is the cluster alone at 1 mol/L, and the etchant together with its waters at 1 mol/L, each in the continuum. Its metal has taken up no more water there, so the other levels include any that it then binds.", "cluster": {"centre": "V6", "centre's_charge": 1.51, "centre's_neighbours": [{"atoms": "V6–O5", "group": "O(V), which leaves", "length_ang": 1.778, "bond_order": 0.85, "charge": -0.74, "hydrogen_bonds_accepted": 0}, {"atoms": "V6–O7", "group": "O", "length_ang": 1.576, "bond_order": 2.0, "charge": -0.51, "hydrogen_bonds_accepted": 0, "angle_from_the_leaving_atom": 110}, {"atoms": "V6–O8", "group": "OH", "length_ang": 1.769, "bond_order": 0.96, "charge": -0.75, "hydrogen_bonds_accepted": 0, "angle_from_the_leaving_atom": 109}, {"atoms": "V6–O9", "group": "OH", "length_ang": 1.768, "bond_order": 0.96, "charge": -0.75, "hydrogen_bonds_accepted": 0, "angle_from_the_leaving_atom": 109}], "highest_filled_eV": -11.368, "lowest_empty_eV": -0.835}, "etchant_with_its_waters": {"molecules": "H₃O⁺ + 3 H₂O", "highest_filled_eV": -12.24, "imaginary_modes_counted_as_real_per_cm": ["30i"]}}, "mechanism": "hydrolysis, in which the metal's uptake of water isn't counted as a step of its own", "lowest_path_found": [{"point": "the reactants' complex", "molecules": "V₂H₉O₉⁺ + 2 H₂O", "free_energy_at_25_C_kJ_per_mol": {"ωB97M-V": 41.5, "PBE0-D3(BJ)": 51.0, "r²SCAN-D4": 40.1, "LC-ωPBE-D3(BJ)": 48.0, "ωB97M-V in C-PCM": 39.5}, "energy_without_thermal_terms_by_ωB97M-V_kJ_per_mol": -45.4, "centre": "V6", "centre's_charge": 1.51, "centre's_neighbours": [{"atoms": "V6–O5", "group": "O(V), which leaves", "length_ang": 1.753, "bond_order": 0.94, "charge": -0.69, "hydrogen_bonds_accepted": 0}, {"atoms": "V6–O7", "group": "O", "length_ang": 1.576, "bond_order": 2.02, "charge": -0.48, "hydrogen_bonds_accepted": 0, "angle_from_the_leaving_atom": 109}, {"atoms": "V6–O8", "group": "OH", "length_ang": 1.778, "bond_order": 0.91, "charge": -0.73, "hydrogen_bonds_accepted": 1, "angle_from_the_leaving_atom": 110}, {"atoms": "V6–O9", "group": "OH", "length_ang": 1.784, "bond_order": 0.9, "charge": -0.74, "hydrogen_bonds_accepted": 1, "angle_from_the_leaving_atom": 109}]}, {"point": "saddle 1", "what": "Between the two ends of its descents, V6–O5 breaks.", "unstable_mode_per_cm": "42i", "that_mode_mostly_changes": ["O5–V6"], "free_energy_at_25_C_kJ_per_mol": {"ωB97M-V": 66.0, "PBE0-D3(BJ)": 77.2, "r²SCAN-D4": 76.5, "LC-ωPBE-D3(BJ)": 67.0, "ωB97M-V in C-PCM": 78.9}, "energy_without_thermal_terms_by_ωB97M-V_kJ_per_mol": -15.9, "centre": "V6", "centre's_charge": 1.41, "centre's_neighbours": [{"atoms": "V6–O5", "group": "OH(V), which leaves", "length_ang": 3.04, "bond_order": 0.03, "charge": -0.71, "hydrogen_bonds_accepted": 0}, {"atoms": "V6–O7", "group": "O", "length_ang": 1.595, "bond_order": 1.96, "charge": -0.54, "hydrogen_bonds_accepted": 0, "angle_from_the_leaving_atom": 175}, {"atoms": "V6–O8", "group": "OH₂", "length_ang": 2.144, "bond_order": 0.25, "charge": -0.74, "hydrogen_bonds_accepted": 0, "angle_from_the_leaving_atom": 73}, {"atoms": "V6–O9", "group": "O", "length_ang": 1.606, "bond_order": 1.9, "charge": -0.57, "hydrogen_bonds_accepted": 0, "angle_from_the_leaving_atom": 76}, {"atoms": "V6–O10", "group": "OH₂", "length_ang": 2.014, "bond_order": 0.38, "charge": -0.69, "hydrogen_bonds_accepted": 0, "angle_from_the_leaving_atom": 74}, {"atoms": "V6–O11", "group": "OH₂", "length_ang": 2.04, "bond_order": 0.37, "charge": -0.69, "hydrogen_bonds_accepted": 0, "angle_from_the_leaving_atom": 85}]}, {"point": "the products' complex", "molecules": "VH₈O₆⁺ + VH₃O₄ + H₂O", "free_energy_at_25_C_kJ_per_mol": {"ωB97M-V": 55.5, "PBE0-D3(BJ)": 72.1, "r²SCAN-D4": 66.5, "LC-ωPBE-D3(BJ)": 60.9, "ωB97M-V in C-PCM": 60.2}, "energy_without_thermal_terms_by_ωB97M-V_kJ_per_mol": -28.6, "centre": "V6", "centre's_charge": 1.42, "centre's_neighbours": [{"atoms": "V6–O5", "group": "O(V), which leaves", "length_ang": 5.94, "bond_order": 0, "charge": -0.48, "hydrogen_bonds_accepted": 0}, {"atoms": "V6–O7", "group": "O", "length_ang": 1.603, "bond_order": 1.94, "charge": -0.54, "hydrogen_bonds_accepted": 0}, {"atoms": "V6–O8", "group": "OH₂", "length_ang": 2.022, "bond_order": 0.39, "charge": -0.7, "hydrogen_bonds_accepted": 0}, {"atoms": "V6–O9", "group": "O", "length_ang": 1.617, "bond_order": 1.83, "charge": -0.55, "hydrogen_bonds_accepted": 1}, {"atoms": "V6–O11", "group": "OH₂", "length_ang": 2.076, "bond_order": 0.32, "charge": -0.69, "hydrogen_bonds_accepted": 0}, {"atoms": "V6–O12", "group": "OH₂", "length_ang": 2.262, "bond_order": 0.18, "charge": -0.76, "hydrogen_bonds_accepted": 0}, {"atoms": "V6–O13", "group": "OH₂", "length_ang": 2.213, "bond_order": 0.2, "charge": -0.75, "hydrogen_bonds_accepted": 0}]}], "barrier": {"at_25_C_kJ_per_mol": {"ωB97M-V": 66.0, "PBE0-D3(BJ)": 77.2, "r²SCAN-D4": 76.5, "LC-ωPBE-D3(BJ)": 67.0, "ωB97M-V in C-PCM": 78.9}, "range_over_the_methods_kJ_per_mol": 12.9, "that_range_as_percent_of_ωB97M-V's_barrier": 20, "by_ωB97M-V_it_runs": "from the separate reactants to saddle 1", "its_parts_by_ωB97M-V_kJ_per_mol": {"energy_in_a_vacuum": -20.3, "the_continuum": 4.4, "zero_point_energy": 18.1, "thermal_enthalpy": -5.7, "minus_T_times_entropy": 69.5}, "the_same_rise_by_the_structures'_B3LYP-D4_kJ_per_mol": 69.6}, "rates": [{"celsius": 25, "barrier_by_ωB97M-V_kJ_per_mol": 66.0, "log10_of_the_rate_per_second_with_1_mol_per_L_of_etchant": {"ωB97M-V": 1.2, "PBE0-D3(BJ)": -0.7, "r²SCAN-D4": -0.6, "LC-ωPBE-D3(BJ)": 1.1, "ωB97M-V in C-PCM": -1.0}}, {"celsius": 80, "barrier_by_ωB97M-V_kJ_per_mol": 78.3, "log10_of_the_rate_per_second_with_1_mol_per_L_of_etchant": {"ωB97M-V": 1.3, "PBE0-D3(BJ)": -0.4, "r²SCAN-D4": -0.3, "LC-ωPBE-D3(BJ)": 1.1, "ωB97M-V in C-PCM": -0.6}}, {"celsius": 160, "barrier_by_ωB97M-V_kJ_per_mol": 95.9, "log10_of_the_rate_per_second_with_1_mol_per_L_of_etchant": {"ωB97M-V": 1.4, "PBE0-D3(BJ)": 0.0, "r²SCAN-D4": 0.1, "LC-ωPBE-D3(BJ)": 1.3, "ωB97M-V in C-PCM": -0.2}}], "net_reaction": {"about": "That bond's reaction with the neutral reagent, between separate molecules in the continuum with no explicit water, each at 1 mol/L but for water, which is pure. Against eight measured equilibria, ωB97M-V's net reactions are 28 kJ/mol (109%) too favourable for the four in which HF replaces a borate's OH, and 6 (47%) off on average for the rest.", "smiles": "O + [O]=[V]([OH])([OH])[O][V](=[O])([OH])[OH] >> [O]=[V]([OH])([OH])[OH] + [O]=[V]([OH])([OH])[OH]", "free_energy_at_25_C_kJ_per_mol": {"ωB97M-V": 3.1, "PBE0-D3(BJ)": 6.6, "r²SCAN-D4": 6.1, "LC-ωPBE-D3(BJ)": 4.8, "CCSD(T)": 17.9, "ωB97M-V in C-PCM": 2.6}, "energy_without_thermal_terms_by_ωB97M-V_kJ_per_mol": 19.2}, "starts_in_the_search": 10927, "doubts": ["Some of these results are doubtful; see the notes after them."], "series": ["MO(OH)₂–OMO(OH)₂, in which what changes is the element M", "VO(OH)₂–OVO(OH)₂ with each etchant"], "structures_ang": {"the separate cluster": ["O -1.266 1.281 -1.543", "V -0.369 1.630 -0.294", "O 0.998 2.633 -0.795", "O -1.322 2.503 0.913", "O 0.250 0.132 0.435", "V 0.358 -1.636 0.282", "O -0.297 -2.088 -1.078", "O 2.061 -2.111 0.323", "O -0.491 -2.387 1.640", "H 1.143 2.862 -1.730", "H -2.273 2.673 0.785", "H 2.484 -2.547 -0.438", "H -1.276 -2.946 1.501"], "the reactants' complex": ["O -0.353 -2.437 0.516", "V -0.018 -1.432 -0.644", "O 0.801 -0.004 -2.269", "O -0.547 -2.377 -2.066", "O -1.325 -0.203 -0.520", "V -2.195 0.993 0.421", "O -3.692 1.041 -0.068", "O -2.135 0.557 2.144", "O -1.430 2.588 0.192", "O 0.427 -0.142 2.976", "O 1.914 -2.253 -1.062", "O 1.178 2.141 -0.609", "O 1.225 -0.284 0.495", "H 1.649 -0.309 -2.629", "H -0.381 -1.942 -2.922", "H -2.940 0.352 2.652", "H 0.982 0.890 -1.897", "H -1.930 3.336 -0.180", "H 0.952 -0.257 1.469", "H -0.524 0.059 2.833", "H 2.542 -2.132 -0.329", "H 0.444 -1.001 3.427", "H 1.824 2.859 -0.526", "H 0.307 2.499 -0.325", "H 1.907 -3.203 -1.267", "H 1.317 0.659 0.189"], "saddle 1": ["O 2.325 -1.159 2.650", "V 1.150 -0.281 2.067", "O 1.453 1.480 2.244", "O -0.424 -0.637 2.846", "O 0.908 -0.566 0.384", "V -1.215 1.367 -0.616", "O -2.419 2.265 -1.153", "O -2.148 0.135 0.870", "O 0.108 1.767 -1.434", "O -1.493 -0.346 -1.638", "O -0.696 2.493 1.005", "O 2.043 -2.119 -1.294", "O 0.389 -1.174 -3.286", "H 0.165 2.276 1.457", "H -0.543 -1.307 3.540", "H -1.623 -0.196 1.642", "H -2.957 0.526 1.239", "H -0.778 -0.677 -2.262", "H 0.069 -1.794 -3.962", "H 1.557 -1.847 -2.109", "H 2.201 1.863 2.733", "H 1.413 -1.198 -0.250", "H 2.972 -1.893 -1.455", "H -1.859 -1.097 -1.143", "H -1.367 2.547 1.706", "H 0.769 -0.429 -3.782"], "the products' complex": ["O 1.795 -1.051 2.779", "V 0.767 0.359 3.015", "O -0.921 -0.099 2.664", "O 1.223 1.613 1.834", "O 0.956 0.854 4.497", "V 0.250 -1.308 -0.991", "O -0.369 -2.620 -1.673", "O -1.350 -0.663 0.064", "O 1.063 -1.823 0.308", "O -2.511 1.402 -1.177", "O 1.825 -1.271 -2.343", "O -0.695 -0.053 -2.618", "O 1.084 0.727 -0.753", "H -1.644 -0.071 3.315", "H 1.586 2.481 2.084", "H -1.861 0.108 -0.305", "H -1.130 -0.615 -3.278", "H 1.660 -1.435 1.866", "H 1.141 1.097 0.160", "H -2.297 2.293 -0.855", "H 2.575 -0.717 -2.064", "H -3.467 1.406 -1.348", "H -1.212 -0.486 1.031", "H -1.385 0.577 -2.306", "H 2.190 -2.138 -2.590", "H 0.726 1.431 -1.316"]}, "notes_on_the_results": {"doubts": ["For the separate cluster: CCSD's T1 diagnostic is large, at 0.034, so CCSD(T) is less sure than usual."]}, "run_times": ["search by a learned potential (OrbMol-v2) plus a model of solvation (26 atoms): 752 s on 32 vCPUs (AMD EPYC).", "convergence of saddles, with the descents to their ends, by B3LYP-D4 in C-PCM water, in PySCF, 3 runs (26 atoms): 331 to 1,812 s each on 16 vCPUs (AMD EPYC).", "relaxation of the lowest candidates by B3LYP-D4 in C-PCM water, in PySCF, 9 runs (26 atoms): 187 to 1,019 s each on 16 vCPUs (AMD EPYC, Intel Xeon).", "search by a learned potential (OrbMol-v2) plus a model of solvation, 5 runs (13 to 26 atoms): 111 to 918 s each on 16 vCPUs (AMD EPYC, Intel Xeon).", "vibrations by B3LYP-D4 in C-PCM water, in PySCF, 6 runs (26 atoms): 685 to 1,021 s each on 32 vCPUs (AMD EPYC, Intel Xeon).", "def2-TZVPD single points in PySCF, in four functionals in SMD water, and in ωB97M-V also in C-PCM and a vacuum, 9 runs (26 atoms): 1,052 to 1,264 s each on 8 vCPUs (AMD EPYC, Intel Xeon).", "relaxation of the lowest candidates by B3LYP-D4 in C-PCM water, in PySCF (13 atoms): 726 s on 8 vCPUs (AMD EPYC).", "vibrations by B3LYP-D4 in C-PCM water, in PySCF (13 atoms): 172 s on 16 vCPUs (AMD EPYC).", "relaxation of the lowest candidates by B3LYP-D4 in C-PCM water, in PySCF, 3 runs (3 to 13 atoms): 17 to 107 s each on 4 vCPUs (AMD EPYC).", "vibrations by B3LYP-D4 in C-PCM water, in PySCF, 3 runs (3 to 13 atoms): 7 to 149 s each on 4 vCPUs (AMD EPYC, Intel Xeon).", "search by a learned potential (OrbMol-v2) plus a model of solvation, 2 runs (3 to 8 atoms): 10 to 124 s each on 4 vCPUs (AMD EPYC).", "def2-TZVPD single points in PySCF, in four functionals in SMD water, and in ωB97M-V also in C-PCM and a vacuum, 4 runs (3 to 13 atoms): 18 to 550 s each on 4 vCPUs (AMD EPYC)."]}